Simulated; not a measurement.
{"formula": "YIr4B4", "space_group": "P4_2/n", "property": "plasma frequency and Fermi velocity", "method": {"name": "r²SCAN", "program": "The DFT code and BoltzTraP2 26.3.1", "known_error": "In our tests on 28 metals, its plasma frequencies missed the measured ones by 13% in the median and were mostly too high, most of all in the magnets Fe and FeSn, at 1.7 and 2.6 times the measured."}, "notes": ["BoltzTraP2 interpolated the bands from 324 irreducible k-points. The sums over the Fermi surface are at 300 K, without spin–orbit coupling. The plasma frequency is Drude's, unscreened. All electrons are taken to have one mean free path λ, which isn't calculated. Correlations that make electrons heavier are left out."], "structure": {"origin_choice": 2, "cell": {"a": 7.604, "c": 3.961}, "sites": [["Y", "2a", 0.25, 0.25, 0.25], ["Ir", "8g", 0.0894, 0.6408, 0.1378], ["B", "8g", 0.0274, 0.9072, 0.1396]], "relaxed_in": "r²SCAN", "starting_structure": "a calculated one from the Materials Project"}, "values": {"plasma_frequency_eV": 2.41, "rms_fermi_velocity_1e5_m_per_s": 3.41, "resistivity_times_mean_free_path_1e-16_ohm_m2": 31.0, "lowest_plasma_frequency_eV": 1.69, "highest_plasma_frequency_eV": 3.42, "resistivity_times_mean_free_path_along_best_axis_1e-16_ohm_m2": 17.0, "resistivity_times_mean_free_path_along_worst_axis_1e-16_ohm_m2": 52.6}, "ground_state": {"method": "r²SCAN", "program": "dft", "energy_above_hull_meV_per_atom": 0, "magnetic_order": "none"}, "notes_on_the_results": {"notes": ["The plasma frequency is 1.69 eV in the ab plane and 3.42 along c, with a root mean square of 2.41.", "The resistivity times λ is 52.6 × 10⁻¹⁶ Ω m² in the ab plane and 17.0 along c, with a harmonic mean of 31.0."]}, "run_times": {"this_property": ["r²SCAN single point with band energies, 5 runs (18 atoms, 192 k-points): from 9 s (bands at 50 k-points) to 19 s (bands at 324 k-points) on 16 vCPUs (AMD EPYC), summing to 73 s.", "BoltzTraP2, band interpolation and Boltzmann transport, 3 runs (18 atoms, 6 bands): from 3 s (50 irreducible k-points) to 4 s (324 irreducible k-points) on 4 vCPUs (AMD EPYC), summing to 10 s.", "Together these used 20 vCPU-minutes."]}}